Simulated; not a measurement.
{"formula": "Bi2Cu2O2TeSe", "space_group": "P4mm", "property": "Pockels effect", "method": {"name": "r²SCAN perturbation theory for χ⁽²⁾, the Raman tensors, the Born charges and the vibrations at Γ, in a clamped cell at 0 K and at low optical frequency", "program": "The DFT code, with our own scripts for combining those by Veithen, Gonze and Ghosez's formula", "known_error": "The error of these figures isn't known, since our tests against measurement counted no such run."}, "notes": ["Copper's filled 3d levels lie too high in r²SCAN, which often makes the gap far too narrow, so the electrons' response may be several times too large.", "Where a cation has a lone pair, as Pb, Bi and Sn can, r²SCAN can greatly overstate the polar distortion, as it did in PbTiO₃ and Sn₂P₂S₆.", "The remaining notes are on the crystal's structure and ground state.", "r²SCAN puts Cu's and Ag's filled d levels too high, so such a compound's gap is typically 0.6 to 1.1 eV too narrow, and can close.", "With spin–orbit coupling a gap in r²SCAN is usually too narrow, so it needn't be nearer the real one than the gap without."], "caution": "Some of these results are doubtful; see the notes after them.", "values": {"largest_r_pm_per_V": null, "largest_n3r_pm_per_V": null, "largest_n3r_over_the_permittivity_along_the_field_pm_per_V": null}, "structure": {"cell": {"a": 3.973, "c": 9.343}, "sites": [["Bi", "1a", 0, 0, 0], ["Bi", "1b", 0.5, 0.5, 0.2642], ["Cu", "2c", 0.5, 0, 0.6536], ["O", "2c", 0.5, 0, 0.1286], ["Te", "1a", 0, 0, 0.4628], ["Se", "1b", 0.5, 0.5, 0.8128]], "relaxed_in": "r²SCAN", "starting_structure": "a calculated one from the Open Quantum Materials Database"}, "ground_state": {"method": "r²SCAN", "program": "dft", "energy_above_hull_meV_per_atom": 24, "magnetic_order": "none"}, "notes_on_the_results": {"notes": ["This run failed a check, so its figures are only in these notes, as calculated, and aren't given as values. In r²SCAN the gap is only 0.18 eV, under our limit of 0.3 eV, below which a response of third order may be far off. In r²SCAN the least direct gap is only 0.33 eV, under our limit of 0.7 eV, below which a response of third order depends strongly on the gap, and may not be converged.", "The electrons' response keeps r²SCAN's own gap, which is about 0.2 eV on its k-mesh, though a mesh can miss the band edges. The cell is clamped, as above its acoustic resonances, so the part that a piezoelectric strain adds is left out.", "r in pm/V, with its electrons' and its ions' parts in brackets, and x, y and z along a, b and c: r₅₁ = +24.0 (+7.04, +17.0), r₁₃ = +8.61 (+5.90, +2.71), r₃₃ = +7.18 (+3.14, +4.04), and symmetry gives the rest.", "The largest coefficient for any polarisation of the light and direction of the field is 25.3 pm/V, for light polarised at θ = 45° from z, at any φ, and a field at θ = 72° and at the light's φ. The clamped permittivity along that field is 147.", "Of that coefficient, taken as positive, the electrons give +8.10 pm/V and the ions +17.2. The ions' largest parts come from the vibrations at 35 cm⁻¹ (+13.3 pm/V, with its kinetic energy 42% on Bi, 24% on Se, 22% on Cu and 13% on Te) and 94 cm⁻¹ (+3.03 pm/V, with 62% on Cu and 30% on Te).", "The electrons' refractive index n at low frequency is 3.938 for light polarised across c and 3.606 along it. A field E changes the refractive index n by −n³rE/2.", "The product n³r reaches 1360 pm/V, for about the same light and field as r.", "The ratio of n³r to the clamped permittivity along the field reaches 15.8 pm/V, for light polarised at θ = 55° from z, at any φ, and a field at θ = 17° and at the light's φ. There n is 3.820, the clamped permittivity is 51.0, and r is 14.5 pm/V, of which the electrons give +6.74 pm/V and the ions +7.74. The ions' largest parts come from the vibrations at 35 cm⁻¹ (+3.92 pm/V, with its kinetic energy 42% on Bi, 24% on Se, 22% on Cu and 13% on Te) and 162 cm⁻¹ (−2.05 pm/V, with 57% on Se, 20% on Bi and 17% on Te).", "Spin–orbit coupling, which this response leaves out, closes the crystal's calculated gap, and if it closes the real one these values don't hold.", "The remaining notes are on the crystal's structure and ground state.", "Spin–orbit coupling takes the ground state's density of states at the Fermi level from 0.00 to 0.03 per eV per atom."]}, "run_times": {"this_property": ["r²SCAN DFPT Raman tensors and χ⁽²⁾ with their ground state (8 atoms, 108 k-points, 1,944-point k-mesh for the density and further k-points of its own for the field's response): 8.7 min on 16 vCPUs (Intel Xeon).", "r²SCAN DFPT Γ-point phonons, permittivity and Born charges with their ground state (8 atoms, 256 k-points, 2,527-point k-mesh for the density and further k-points of its own for the field's response): 78 s on 16 vCPUs (AMD EPYC).", "r²SCAN DFPT Γ-point phonons with their ground state (8 atoms, 1,024 k-points): 1.7 min on 16 vCPUs (AMD EPYC).", "Together these used 3.1 vCPU-hours."]}}